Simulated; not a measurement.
{"formula": "WS2", "space_group": "R3m", "property": "core-level binding energy in X-ray photoemission", "of": {"line": "W 4f7/2"}, "method": {"name": "HSE06 without the valence electrons' spin–orbit coupling, with a core electron taken out of one atom in a supercell of 48 atoms, and the valence electrons relaxed (ΔSCF)", "program": "dft", "known_error": "In our tests without moments, this calculation in HSE06 put 15 measured lines of elements past Ti too low by 0.4 to 2.8 eV, so only differences between one element's crystals should be set against measurements."}, "notes": ["The hole leaves the supercell charged. The DFT code adds 0.22 eV for its periodic images, with the electrons' permittivity of 5.5 to 13.3 that it gives in r²SCAN.", "Counted from the valence band's top, an energy tells as much of that top as of the atom's charge, and a spectrum that is counted from the Fermi level would lie higher.", "The energies are the calculation's own, with no measured line to set their scale. In the supercell, the DFT code's search for a lower state of the electrons was off. Satellites, vibrations and surfaces are left out.", "The remaining notes are on the crystal's structure and ground state.", "The gap in r²SCAN+rVV10 is typically 20 to 30% too narrow, by our tests.", "With spin–orbit coupling a gap in r²SCAN+rVV10 is usually too narrow, so it needn't be nearer the real one than the gap without."], "values": {"binding_energy_from_the_valence_band_top_eV": 31.93, "counted_from": "the valence band's top"}, "structure": {"cell": {"a": 3.172, "c": 18.714}, "sites": [["W", "3a", 0, 0, 0], ["S", "3a", 0, 0, 0.2499], ["S", "3a", 0, 0, 0.4168]], "relaxed_in": "r²SCAN+rVV10", "starting_structure": "a measured one from the Crystallography Open Database"}, "ground_state": {"method": "r²SCAN+rVV10", "program": "dft", "energy_above_hull_meV_per_atom": 0, "magnetic_order": "none"}, "notes_on_the_results": {"notes": ["The same calculation in plain r²SCAN gives 32.72 eV. Part of that difference is the core's own, and alike in all of the element's crystals.", "The energies include +0.15 eV, by which a finer search of the k-points moves their zero in the ground state's own functional."]}, "run_times": {"this_property": ["HSE06 single point (3 atoms, 432 k-points): 10 s on 16 vCPUs (AMD EPYC).", "r²SCAN DFPT permittivity and Born charges with their ground state (3 atoms, 722 k-points, further k-points of its own for the field's response): 16 s on 4 vCPUs (AMD EPYC).", "pydefect, image-charge correction: 1 s on 4 vCPUs (AMD EPYC).", "HSE06 ΔSCF core-level binding energy from a ground state and a spin-polarised core-hole run (48 atoms, 3×3×3 k-mesh): 9.9 min on 32 vCPUs (AMD EPYC).", "r²SCAN+rVV10 single point (3 atoms, 432 k-points): 3 s on 4 vCPUs (AMD EPYC).", "r²SCAN single point (3 atoms, 432 k-points): 4 s on 4 vCPUs (AMD EPYC).", "r²SCAN ΔSCF core-level binding energy from a ground state and a spin-polarised core-hole run (48 atoms, 3×3×3 k-mesh): 85 s on 16 vCPUs (AMD EPYC).", "Together these used 5.7 vCPU-hours."]}}